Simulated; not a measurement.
{"material": "amorphous Ti₀.₇Zn₀.₃O₁.₂₄N₀.₃₁ on GaN", "family": "amorphous insulators on GaN and silicon carbide", "design": {"channel": "GaN", "host": "Ti", "guest": "Zn", "share": 0.3, "nitrogen": 0.2}, "what": "one periodic stack of amorphous Ti₀.₇Zn₀.₃O₁.₂₄N₀.₃₁ and GaN(0001), with two interfaces", "formula": "Ga120Ti33Zn14H18N136O65", "method": "Quenched from the melt with the learned potential PET-MAD, and partly relaxed in r²SCAN with the channel's inner planes held. The barriers use this stack's line-up, HSE06 edges for the channel, and dielectric-dependent PBE0 edges for the vibrating glass. The channel is two mirrored halves, whose backs are capped with hydrogen and face each other across a gap.", "check_against_measurements": {"summary": "Barriers for holes were compared with 18 photoemission values from three groups, mostly of simple oxides on GaN. A change of insulator within one group's values was 0.63 eV off, against 1.03 eV for predicting no change, but among the metal oxides alone it was hardly better than predicting no change. Barriers for electrons failed the same check (1.6 eV off, no better than no change), and oxynitrides, the interface's own dipole and the other properties are unchecked.", "properties": {"barrier for holes": {"bar": "missed, with an error in a change of 0.63 eV, where 0.5 was allowed and predicting no change gives 1.03", "least_change_taken_as_resolved": "0.65 eV"}}, "failed": {"barrier for electrons": "an error in a change of 1.63 eV, against a bar of 0.50 and 1.60 for predicting no change"}}, "known_limit": "Against 12 measured cases on GaN and SiC, ten of this method's conduction edges were within about 0.8 eV, as often high as low. MgO's was about 3 eV too low, and that of an oxide of Al and Ti 1.5 eV too high. So a change in the barrier for electrons between insulators was no better than predicting none.", "caveats": ["By our own rule, a cell is partly crystallised if its cations' strongest Bragg peak is over half a perfect crystal's. Glassy ones have 0.15 to 0.4 of it, and some lie between.", "The hybrid's gaps of these glasses can miss those of real films by about 2 eV either way. Silica's is 9.9 eV against a measured 8.9 (Afanas'ev and Stesmans, 2000), and MgO's barriers on GaN are 2.3 eV for holes and 0.1 for electrons, against a measured 1.2 and 2.8 (Supardan and colleagues, 2019)."], "against_photoemission": "This very pair wasn't compared. In the check's TiO₂ on GaN, the insulator's conduction edge over the channel's valence edge is 0.53 eV above one group's measured value, and the barrier for holes is 0.34 eV above one group's measured value. Nitrogen moves the valence edge, and this design may miss by another amount.", "quench_ps": 13.8, "partly_crystallised": false, "strongest_bragg_peak_of_the_cations": 0.333, "barriers_ev": {"electrons": 0.522, "holes": -0.09}, "r2scan_gap_at_one_k_point_ev": 2.017, "largest_force_left_ev_angstrom": 0.351, "structure_from_learned_potential": {"lattice_angstrom": [[9.567, 5.524, 0.0], [-9.567, 5.524, 0.0], [0.0, 0.0, 46.316]], "sites_fractional": [["Ga", 0.0006, 0.5017, 0.6035], ["Ga", 0.1649, 0.835, 0.6048], ["Ga", 0.9992, 0.0025, 0.604], ["Ga", 0.1664, 0.3357, 0.605], ["Ga", 0.3373, 0.6756, 0.6064], ["Ga", 0.3311, 0.1695, 0.6046], ["Ga", 0.5032, 0.5057, 0.6056], ["Ga", 0.669, 0.8387, 0.6053], ["Ga", 0.5013, 0.0036, 0.6064], ["Ga", 0.6649, 0.3358, 0.6062], ["Ga", 0.8319, 0.6714, 0.6056], ["Ga", 0.8364, 0.1711, 0.6061], ["N", 0.1682, 0.6693, 0.5918], ["N", 0.3337, 0.0023, 0.5923], ["N", 0.1672, 0.17, 0.591], ["N", 0.3345, 0.5055, 0.5934], ["N", 0.5035, 0.84, 0.5917], ["N", 0.4989, 0.3369, 0.5919], ["N", 0.6676, 0.6723, 0.5912], ["N", 0.8335, 0.0043, 0.5914], ["N", 0.6686, 0.1705, 0.5926], ["N", 0.8315, 0.5029, 0.5929], ["N", 0.9988, 0.8349, 0.5909], ["N", 0.0007, 0.3349, 0.5907], ["Ga", 0.1675, 0.6672, 0.5496], ["Ga", 0.3337, 0.0002, 0.5498], ["Ga", 0.1668, 0.1671, 0.5492], ["Ga", 0.3337, 0.501, 0.5502], ["Ga", 0.5007, 0.8344, 0.5497], ["Ga", 0.5, 0.334, 0.5497], ["Ga", 0.667, 0.6677, 0.5495], ["Ga", 0.8331, 0.0005, 0.5495], ["Ga", 0.6671, 0.167, 0.5501], ["Ga", 0.8326, 0.5004, 0.5499], ["Ga", 0.9997, 0.8333, 0.5493], ["Ga", 0.9998, 0.3327, 0.5492], ["N", 0.0, 0.5, 0.5359], ["N", 0.1667, 0.8333, 0.5359], ["N", 0.0, 0.0, 0.5359], ["N", 0.1667, 0.3333, 0.5359], ["N", 0.3333, 0.6667, 0.5359], ["N", 0.3333, 0.1667, 0.5359], ["N", 0.5, 0.5, 0.5359], ["N", 0.6667, 0.8333, 0.5359], ["N", 0.5, 0.0, 0.5359], ["N", 0.6667, 0.3333, 0.5359], ["N", 0.8333, 0.6667, 0.5359], ["N", 0.8333, 0.1667, 0.5359], ["Ga", 0.0, 0.5, 0.4936], ["Ga", 0.1667, 0.8333, 0.4936], ["Ga", 0.0, 0.0, 0.4936], ["Ga", 0.1667, 0.3333, 0.4936], ["Ga", 0.3333, 0.6667, 0.4936], ["Ga", 0.3333, 0.1667, 0.4936], ["Ga", 0.5, 0.5, 0.4936], ["Ga", 0.6667, 0.8333, 0.4936], ["Ga", 0.5, 0.0, 0.4936], ["Ga", 0.6667, 0.3333, 0.4936], ["Ga", 0.8333, 0.6667, 0.4936], ["Ga", 0.8333, 0.1667, 0.4936], ["N", 0.1667, 0.6667, 0.4798], ["N", 0.3333, 1.0, 0.4798], ["N", 0.1667, 0.1667, 0.4798], ["N", 0.3333, 0.5, 0.4798], ["N", 0.5, 0.8333, 0.4798], ["N", 0.5, 0.3333, 0.4798], ["N", 0.6667, 0.6667, 0.4798], ["N", 0.8333, 1.0, 0.4798], ["N", 0.6667, 0.1667, 0.4798], ["N", 0.8333, 0.5, 0.4798], ["N", 0.0, 0.8333, 0.4798], ["N", 1.0, 0.3333, 0.4798], ["Ga", 0.1667, 0.6667, 0.4376], ["Ga", 0.3333, 1.0, 0.4376], ["Ga", 0.1667, 0.1667, 0.4376], ["Ga", 0.3333, 0.5, 0.4376], ["Ga", 0.5, 0.8333, 0.4376], ["Ga", 0.5, 0.3333, 0.4376], ["Ga", 0.6667, 0.6667, 0.4376], ["Ga", 0.8333, 1.0, 0.4376], ["Ga", 0.6667, 0.1667, 0.4376], ["Ga", 0.8333, 0.5, 0.4376], ["Ga", 0.0, 0.8333, 0.4376], ["Ga", 1.0, 0.3333, 0.4376], ["N", 0.0, 0.5, 0.4237], ["N", 0.1667, 0.8333, 0.4237], ["N", 0.0, 0.0, 0.4237], ["N", 0.1667, 0.3333, 0.4237], ["N", 0.3333, 0.6667, 0.4237], ["N", 0.3333, 0.1667, 0.4237], ["N", 0.5, 0.5, 0.4237], ["N", 0.6667, 0.8333, 0.4237], ["N", 0.5, 0.0, 0.4237], ["N", 0.6667, 0.3333, 0.4237], ["N", 0.8333, 0.6667, 0.4237], ["N", 0.8333, 0.1667, 0.4237], ["Ga", 0.0, 0.5, 0.3815], ["Ga", 0.1667, 0.8333, 0.3815], ["Ga", 0.0, 0.0, 0.3815], ["Ga", 0.1667, 0.3333, 0.3815], ["Ga", 0.3333, 0.6667, 0.3815], ["Ga", 0.3333, 0.1667, 0.3815], ["Ga", 0.5, 0.5, 0.3815], ["Ga", 0.6667, 0.8333, 0.3815], ["Ga", 0.5, 0.0, 0.3815], ["Ga", 0.6667, 0.3333, 0.3815], ["Ga", 0.8333, 0.6667, 0.3815], ["Ga", 0.8333, 0.1667, 0.3815], ["N", 0.1667, 0.6667, 0.3677], ["N", 0.3333, 1.0, 0.3677], ["N", 0.1667, 0.1667, 0.3677], ["N", 0.3333, 0.5, 0.3677], ["N", 0.5, 0.8333, 0.3677], ["N", 0.5, 0.3333, 0.3677], ["N", 0.6667, 0.6667, 0.3677], ["N", 0.8333, 1.0, 0.3677], ["N", 0.6667, 0.1667, 0.3677], ["N", 0.8333, 0.5, 0.3677], ["N", 0.0, 0.8333, 0.3677], ["N", 1.0, 0.3333, 0.3677], ["H", 0.3333, 1.0, 0.3456], ["H", 0.1667, 0.1667, 0.3456], ["H", 0.3333, 0.5, 0.3456], ["H", 0.5, 0.8333, 0.3456], ["H", 0.6667, 0.6667, 0.3456], ["H", 0.6667, 0.1667, 0.3456], ["H", 0.8333, 0.5, 0.3456], ["H", 0.0, 0.8333, 0.3456], ["H", 1.0, 0.3333, 0.3456], ["Ga", 0.9962, 0.4959, 0.0007], ["Ga", 0.1647, 0.8319, 0.9992], ["Ga", 0.9972, 0.9989, 0.9996], ["Ga", 0.1629, 0.3284, 0.9999], ["Ga", 0.3261, 0.6622, 0.0001], ["Ga", 0.3325, 0.1625, 0.0002], ["Ga", 0.4947, 0.4971, 0.9982], ["Ga", 0.6621, 0.8309, 0.0018], ["Ga", 0.4955, 0.9958, 0.0007], ["Ga", 0.6683, 0.3356, 0.0005], ["Ga", 0.8338, 0.6676, 0.0015], ["Ga", 0.8286, 0.1613, 0.9999], ["N", 0.161, 0.6639, 0.0139], ["N", 0.3308, 0.9964, 0.0143], ["N", 0.1661, 0.1632, 0.0139], ["N", 0.3298, 0.4976, 0.0133], ["N", 0.4946, 0.829, 0.0144], ["N", 0.4989, 0.3328, 0.0127], ["N", 0.6625, 0.6629, 0.013], ["N", 0.83, 0.9965, 0.0146], ["N", 0.6624, 0.165, 0.0136], ["N", 0.8331, 0.5, 0.0146], ["N", 0.0002, 0.8341, 0.0142], ["N", 0.9954, 0.3297, 0.0138], ["Ga", 0.166, 0.6667, 0.056], ["Ga", 0.3329, 0.9994, 0.0562], ["Ga", 0.1665, 0.166, 0.0559], ["Ga", 0.333, 0.4997, 0.0556], ["Ga", 0.4991, 0.8328, 0.0564], ["Ga", 0.4998, 0.3334, 0.0556], ["Ga", 0.6658, 0.6657, 0.0559], ["Ga", 0.8336, 1.0, 0.0564], ["Ga", 0.6664, 0.1665, 0.0559], ["Ga", 0.8337, 0.5, 0.0565], ["Ga", 0.0008, 0.8341, 0.056], ["Ga", 0.9996, 0.3329, 0.056], ["N", 0.0, 0.5, 0.0699], ["N", 0.1667, 0.8333, 0.0699], ["N", 0.0, 0.0, 0.0699], ["N", 0.1667, 0.3333, 0.0699], ["N", 0.3333, 0.6667, 0.0699], ["N", 0.3333, 0.1667, 0.0699], ["N", 0.5, 0.5, 0.0699], ["N", 0.6667, 0.8333, 0.0699], ["N", 0.5, 0.0, 0.0699], ["N", 0.6667, 0.3333, 0.0699], ["N", 0.8333, 0.6667, 0.0699], ["N", 0.8333, 0.1667, 0.0699], ["Ga", 0.0, 0.5, 0.1121], ["Ga", 0.1667, 0.8333, 0.1121], ["Ga", 0.0, 0.0, 0.1121], ["Ga", 0.1667, 0.3333, 0.1121], ["Ga", 0.3333, 0.6667, 0.1121], ["Ga", 0.3333, 0.1667, 0.1121], ["Ga", 0.5, 0.5, 0.1121], ["Ga", 0.6667, 0.8333, 0.1121], ["Ga", 0.5, 0.0, 0.1121], ["Ga", 0.6667, 0.3333, 0.1121], ["Ga", 0.8333, 0.6667, 0.1121], ["Ga", 0.8333, 0.1667, 0.1121], ["N", 0.1667, 0.6667, 0.126], ["N", 0.3333, 1.0, 0.126], ["N", 0.1667, 0.1667, 0.126], ["N", 0.3333, 0.5, 0.126], ["N", 0.5, 0.8333, 0.126], ["N", 0.5, 0.3333, 0.126], ["N", 0.6667, 0.6667, 0.126], ["N", 0.8333, 1.0, 0.126], ["N", 0.6667, 0.1667, 0.126], ["N", 0.8333, 0.5, 0.126], ["N", 0.0, 0.8333, 0.126], ["N", 1.0, 0.3333, 0.126], ["Ga", 0.1667, 0.6667, 0.1682], ["Ga", 0.3333, 1.0, 0.1682], ["Ga", 0.1667, 0.1667, 0.1682], ["Ga", 0.3333, 0.5, 0.1682], ["Ga", 0.5, 0.8333, 0.1682], ["Ga", 0.5, 0.3333, 0.1682], ["Ga", 0.6667, 0.6667, 0.1682], ["Ga", 0.8333, 1.0, 0.1682], ["Ga", 0.6667, 0.1667, 0.1682], ["Ga", 0.8333, 0.5, 0.1682], ["Ga", 0.0, 0.8333, 0.1682], ["Ga", 1.0, 0.3333, 0.1682], ["N", 0.0, 0.5, 0.182], ["N", 0.1667, 0.8333, 0.182], ["N", 0.0, 0.0, 0.182], ["N", 0.1667, 0.3333, 0.182], ["N", 0.3333, 0.6667, 0.182], ["N", 0.3333, 0.1667, 0.182], ["N", 0.5, 0.5, 0.182], ["N", 0.6667, 0.8333, 0.182], ["N", 0.5, 0.0, 0.182], ["N", 0.6667, 0.3333, 0.182], ["N", 0.8333, 0.6667, 0.182], ["N", 0.8333, 0.1667, 0.182], ["Ga", 0.0, 0.5, 0.2243], ["Ga", 0.1667, 0.8333, 0.2243], ["Ga", 0.0, 0.0, 0.2243], ["Ga", 0.1667, 0.3333, 0.2243], ["Ga", 0.3333, 0.6667, 0.2243], ["Ga", 0.3333, 0.1667, 0.2243], ["Ga", 0.5, 0.5, 0.2243], ["Ga", 0.6667, 0.8333, 0.2243], ["Ga", 0.5, 0.0, 0.2243], ["Ga", 0.6667, 0.3333, 0.2243], ["Ga", 0.8333, 0.6667, 0.2243], ["Ga", 0.8333, 0.1667, 0.2243], ["N", 0.1667, 0.6667, 0.2381], ["N", 0.3333, 1.0, 0.2381], ["N", 0.1667, 0.1667, 0.2381], ["N", 0.3333, 0.5, 0.2381], ["N", 0.5, 0.8333, 0.2381], ["N", 0.5, 0.3333, 0.2381], ["N", 0.6667, 0.6667, 0.2381], ["N", 0.8333, 1.0, 0.2381], ["N", 0.6667, 0.1667, 0.2381], ["N", 0.8333, 0.5, 0.2381], ["N", 0.0, 0.8333, 0.2381], ["N", 1.0, 0.3333, 0.2381], ["H", 0.3333, 1.0, 0.2601], ["H", 0.1667, 0.1667, 0.2601], ["H", 0.3333, 0.5, 0.2601], ["H", 0.5, 0.8333, 0.2601], ["H", 0.6667, 0.6667, 0.2601], ["H", 0.6667, 0.1667, 0.2601], ["H", 0.8333, 0.5, 0.2601], ["H", 0.0, 0.8333, 0.2601], ["H", 1.0, 0.3333, 0.2601], ["N", 0.812, 0.141, 0.959], ["Ti", 0.8082, 0.9802, 0.9419], ["O", 0.5436, 0.5392, 0.6444], ["Ti", 0.4321, 0.1507, 0.8288], ["Zn", 0.6596, 0.168, 0.9453], ["Ti", 0.1395, 0.6409, 0.938], ["Ti", 0.2854, 0.8574, 0.8445], ["O", 0.5634, 0.0394, 0.7469], ["O", 0.4219, 0.5506, 0.7959], ["O", 0.1326, 0.9967, 0.6898], ["Ti", 0.5604, 0.8101, 0.8395], ["O", 0.0847, 0.0788, 0.744], ["N", 0.312, 0.6782, 0.9592], ["O", 0.8744, 0.2109, 0.8486], ["O", 0.7244, 0.9987, 0.9077], ["Ti", 0.9928, 0.5338, 0.7939], ["Ti", 0.0121, 0.3508, 0.6655], ["Zn", 0.4084, 0.0034, 0.7218], ["N", 0.1535, 0.5201, 0.7927], ["O", 0.4191, 0.0186, 0.8598], ["Zn", 0.2065, 0.5423, 0.8327], ["N", 0.981, 0.5053, 0.8424], ["O", 0.2851, 0.3704, 0.9137], ["Ti", 0.271, 0.4897, 0.7703], ["O", 0.3936, 0.3519, 0.7528], ["O", 0.3246, 0.1675, 0.6457], ["O", 0.1416, 0.3024, 0.9613], ["O", 0.8234, 0.4311, 0.8981], ["O", 0.8556, 0.6581, 0.8666], ["O", 0.6876, 0.8458, 0.7433], ["Ti", 0.4977, 0.8436, 0.6717], ["O", 0.4995, 0.0211, 0.6472], ["N", 0.3581, 0.7308, 0.8467], ["Ti", 0.8113, 0.5184, 0.9374], ["Ti", 0.9706, 0.3668, 0.7342], ["O", 0.4764, 0.6681, 0.9132], ["O", 0.84, 0.8241, 0.915], ["O", 0.0139, 0.7072, 0.692], ["O", 0.6742, 0.8558, 0.646], ["N", 0.655, 0.6141, 0.7646], ["Zn", 0.1877, 0.7048, 0.673], ["Ti", 0.0849, 0.9371, 0.7282], ["Ti", 0.4688, 0.8032, 0.9412], ["O", 0.1315, 0.8143, 0.644], ["Ti", 0.3114, 0.9915, 0.9374], ["N", 0.991, 0.2179, 0.9028], ["O", 0.5569, 0.1763, 0.9109], ["O", 0.628, 0.3134, 0.6457], ["Ti", 0.8592, 0.0873, 0.8767], ["Zn", 0.207, 0.2567, 0.7302], ["Ti", 0.1378, 0.1467, 0.6653], ["O", 0.4619, 0.3243, 0.8177], ["O", 0.8277, 0.1957, 0.7494], ["O", 0.3705, 0.8517, 0.6949], ["O", 0.911, 0.3831, 0.6975], ["Zn", 0.5356, 0.4345, 0.7843], ["N", 0.1667, 0.9969, 0.9149], ["N", 0.6761, 0.5495, 0.7039], ["O", 0.239, 0.937, 0.7432], ["Zn", 0.1885, 0.8637, 0.7799], ["Zn", 0.3359, 0.687, 0.8879], ["O", 0.3884, 0.8665, 0.9123], ["O", 0.5492, 0.1468, 0.7997], ["Ti", 0.7032, 0.0159, 0.7328], ["O", 0.8272, 0.6936, 0.6459], ["O", 0.8596, 0.1765, 0.6462], ["O", 0.3955, 0.6346, 0.7455], ["Zn", 0.5519, 0.0193, 0.888], ["O", 0.2664, 0.1344, 0.8475], ["Ti", 0.8031, 0.7794, 0.8765], ["Zn", 0.849, 0.529, 0.7015], ["Ti", 0.6225, 0.3447, 0.8907], ["Ti", 0.4834, 0.1704, 0.6619], ["O", 0.6483, 0.975, 0.8572], ["O", 0.0026, 0.1639, 0.6882], ["O", 0.6352, 0.7179, 0.859], ["O", 0.4799, 0.4918, 0.9585], ["O", 0.646, 0.842, 0.9608], ["O", 0.2227, 0.4049, 0.8559], ["Ti", 0.0065, 0.8544, 0.9363], ["Ti", 0.7523, 0.7151, 0.7328], ["O", 0.9281, 0.9668, 0.8651], ["Zn", 0.9822, 0.2942, 0.9427], ["N", 0.9774, 0.9868, 0.9585], ["O", 0.8118, 0.349, 0.7992], ["O", 0.4738, 0.1932, 0.7015], ["O", 0.7086, 0.3576, 0.9606], ["Ti", 0.8175, 0.3309, 0.8388], ["O", 0.1293, 0.7934, 0.8665], ["N", 0.1702, 0.8377, 0.9574], ["O", 0.4841, 0.3875, 0.8838], ["O", 0.3619, 0.7337, 0.6444], ["O", 0.8288, 0.84, 0.6899], ["N", 0.0011, 0.0028, 0.6448], ["O", 0.6076, 0.8361, 0.8018], ["O", 0.6196, 0.3265, 0.7513], ["Ti", 0.5546, 0.7033, 0.7731], ["O", 0.93, 0.7829, 0.7429], ["O", 0.1491, 0.3117, 0.645], ["O", 0.1889, 0.5251, 0.6834], ["N", 0.3545, 0.3787, 0.6994], ["O", 0.5056, 0.6862, 0.6886], ["O", 0.299, 0.9584, 0.8121], ["O", 0.9996, 0.491, 0.9585], ["Ti", 0.6559, 0.6574, 0.6704], ["O", 0.9518, 0.4972, 0.7525], ["Ti", 0.5007, 0.3695, 0.7201], ["Ti", 0.4745, 0.4997, 0.9205], ["Ti", 0.1525, 0.3845, 0.8928], ["Zn", 0.1723, 0.1667, 0.9404], ["O", 0.9916, 0.6713, 0.9188], ["Ti", 0.3248, 0.5288, 0.7065], ["Zn", 0.3546, 0.3401, 0.8508], ["O", 0.8542, 0.6669, 0.9618], ["O", 0.0011, 0.4719, 0.6426], ["Zn", 0.1389, 0.0051, 0.8739], ["O", 0.3305, 0.1419, 0.96], ["O", 0.6381, 0.2861, 0.8536], ["O", 0.4878, 0.9882, 0.9599], ["Ti", 0.8278, 0.0063, 0.6709], ["Ti", 0.9955, 0.8264, 0.666], ["N", 0.6841, 0.9999, 0.6936], ["Ti", 0.6666, 0.2204, 0.7705], ["Ti", 0.9845, 0.6021, 0.8767], ["O", 0.0429, 0.7101, 0.7969], ["N", 0.1557, 0.3995, 0.7363], ["O", 0.6612, 0.5069, 0.9188], ["N", 0.1445, 0.5551, 0.902]]}, "structure_after_r2scan": {"lattice_angstrom": [[9.567, 5.524, 0.0], [-9.567, 5.524, 0.0], [0.0, 0.0, 46.316]], "sites_fractional": [["Ga", 0.0017, 0.4965, 0.6052], ["Ga", 0.1642, 0.8305, 0.6045], ["Ga", 0.9984, 0.9968, 0.6046], ["Ga", 0.167, 0.3301, 0.6058], ["Ga", 0.3353, 0.6706, 0.6067], ["Ga", 0.3309, 0.1654, 0.605], ["Ga", 0.5029, 0.5018, 0.6063], ["Ga", 0.6687, 0.8358, 0.6049], ["Ga", 0.5009, 0.999, 0.6058], ["Ga", 0.6632, 0.3307, 0.6066], ["Ga", 0.8317, 0.6672, 0.606], ["Ga", 0.8362, 0.1665, 0.6059], ["N", 0.1669, 0.6647, 0.5917], ["N", 0.3333, 0.9986, 0.5922], ["N", 0.1665, 0.1647, 0.5912], ["N", 0.334, 0.501, 0.5936], ["N", 0.5015, 0.8348, 0.5916], ["N", 0.4984, 0.333, 0.592], ["N", 0.6676, 0.6686, 0.5915], ["N", 0.8343, 0.0009, 0.5911], ["N", 0.6685, 0.1667, 0.5926], ["N", 0.8322, 0.4981, 0.5937], ["N", 0.9979, 0.8302, 0.5909], ["N", 0.0018, 0.3311, 0.5912], ["Ga", 0.167, 0.6663, 0.5498], ["Ga", 0.3335, 0.9998, 0.5498], ["Ga", 0.1666, 0.1666, 0.5494], ["Ga", 0.3335, 0.5003, 0.5506], ["Ga", 0.5002, 0.8336, 0.5497], ["Ga", 0.4998, 0.3335, 0.5499], ["Ga", 0.667, 0.6672, 0.5497], ["Ga", 0.8334, 0.0004, 0.5495], ["Ga", 0.6672, 0.1667, 0.5502], ["Ga", 0.8331, 0.4999, 0.5504], ["Ga", 0.9994, 0.8328, 0.5494], ["Ga", 0.0002, 0.3327, 0.5496], ["N", 0.0, 0.5, 0.5359], ["N", 0.1667, 0.8333, 0.5359], ["N", 0.0, 0.0, 0.5359], ["N", 0.1667, 0.3333, 0.5359], ["N", 0.3333, 0.6667, 0.5359], ["N", 0.3333, 0.1667, 0.5359], ["N", 0.5, 0.5, 0.5359], ["N", 0.6667, 0.8333, 0.5359], ["N", 0.5, 0.0, 0.5359], ["N", 0.6667, 0.3333, 0.5359], ["N", 0.8333, 0.6667, 0.5359], ["N", 0.8333, 0.1667, 0.5359], ["Ga", 0.0, 0.5, 0.4936], ["Ga", 0.1667, 0.8333, 0.4936], ["Ga", 0.0, 0.0, 0.4936], ["Ga", 0.1667, 0.3333, 0.4936], ["Ga", 0.3333, 0.6667, 0.4936], ["Ga", 0.3333, 0.1667, 0.4936], ["Ga", 0.5, 0.5, 0.4936], ["Ga", 0.6667, 0.8333, 0.4936], ["Ga", 0.5, 0.0, 0.4936], ["Ga", 0.6667, 0.3333, 0.4936], ["Ga", 0.8333, 0.6667, 0.4936], ["Ga", 0.8333, 0.1667, 0.4936], ["N", 0.1667, 0.6667, 0.4798], ["N", 0.3333, 1.0, 0.4798], ["N", 0.1667, 0.1667, 0.4798], ["N", 0.3333, 0.5, 0.4798], ["N", 0.5, 0.8333, 0.4798], ["N", 0.5, 0.3333, 0.4798], ["N", 0.6667, 0.6667, 0.4798], ["N", 0.8333, 1.0, 0.4798], ["N", 0.6667, 0.1667, 0.4798], ["N", 0.8333, 0.5, 0.4798], ["N", 0.0, 0.8333, 0.4798], ["N", 1.0, 0.3333, 0.4798], ["Ga", 0.1667, 0.6667, 0.4376], ["Ga", 0.3333, 1.0, 0.4376], ["Ga", 0.1667, 0.1667, 0.4376], ["Ga", 0.3333, 0.5, 0.4376], ["Ga", 0.5, 0.8333, 0.4376], ["Ga", 0.5, 0.3333, 0.4376], ["Ga", 0.6667, 0.6667, 0.4376], ["Ga", 0.8333, 1.0, 0.4376], ["Ga", 0.6667, 0.1667, 0.4376], ["Ga", 0.8333, 0.5, 0.4376], ["Ga", 0.0, 0.8333, 0.4376], ["Ga", 1.0, 0.3333, 0.4376], ["N", 0.0, 0.5, 0.4237], ["N", 0.1667, 0.8333, 0.4237], ["N", 0.0, 0.0, 0.4237], ["N", 0.1667, 0.3333, 0.4237], ["N", 0.3333, 0.6667, 0.4237], ["N", 0.3333, 0.1667, 0.4237], ["N", 0.5, 0.5, 0.4237], ["N", 0.6667, 0.8333, 0.4237], ["N", 0.5, 0.0, 0.4237], ["N", 0.6667, 0.3333, 0.4237], ["N", 0.8333, 0.6667, 0.4237], ["N", 0.8333, 0.1667, 0.4237], ["Ga", 0.0, 0.5, 0.3815], ["Ga", 0.1667, 0.8333, 0.3815], ["Ga", 0.0, 0.0, 0.3815], ["Ga", 0.1667, 0.3333, 0.3815], ["Ga", 0.3333, 0.6667, 0.3815], ["Ga", 0.3333, 0.1667, 0.3815], ["Ga", 0.5, 0.5, 0.3815], ["Ga", 0.6667, 0.8333, 0.3815], ["Ga", 0.5, 0.0, 0.3815], ["Ga", 0.6667, 0.3333, 0.3815], ["Ga", 0.8333, 0.6667, 0.3815], ["Ga", 0.8333, 0.1667, 0.3815], ["N", 0.1667, 0.6667, 0.3677], ["N", 0.3333, 1.0, 0.3677], ["N", 0.1667, 0.1667, 0.3677], ["N", 0.3333, 0.5, 0.3677], ["N", 0.5, 0.8333, 0.3677], ["N", 0.5, 0.3333, 0.3677], ["N", 0.6667, 0.6667, 0.3677], ["N", 0.8333, 1.0, 0.3677], ["N", 0.6667, 0.1667, 0.3677], ["N", 0.8333, 0.5, 0.3677], ["N", 0.0, 0.8333, 0.3677], ["N", 1.0, 0.3333, 0.3677], ["H", 0.3333, 1.0, 0.3456], ["H", 0.1667, 0.1667, 0.3456], ["H", 0.3333, 0.5, 0.3456], ["H", 0.5, 0.8333, 0.3456], ["H", 0.6667, 0.6667, 0.3456], ["H", 0.6667, 0.1667, 0.3456], ["H", 0.8333, 0.5, 0.3456], ["H", 0.0, 0.8333, 0.3456], ["H", 1.0, 0.3333, 0.3456], ["Ga", 0.9991, 0.499, 0.0004], ["Ga", 0.1676, 0.8354, 0.9994], ["Ga", 0.9988, 0.0005, 0.0], ["Ga", 0.1654, 0.3296, 0.9994], ["Ga", 0.329, 0.6657, 0.9997], ["Ga", 0.3359, 0.1658, 0.0004], ["Ga", 0.4972, 0.4993, 0.9981], ["Ga", 0.6642, 0.8333, 0.0018], ["Ga", 0.4987, 0.9995, 0.0007], ["Ga", 0.6712, 0.3388, 0.0004], ["Ga", 0.8372, 0.6704, 0.0014], ["Ga", 0.8317, 0.164, 0.9993], ["N", 0.1637, 0.6667, 0.0139], ["N", 0.3337, 0.9993, 0.0145], ["N", 0.1686, 0.1652, 0.0139], ["N", 0.3318, 0.4998, 0.013], ["N", 0.497, 0.8319, 0.0143], ["N", 0.502, 0.3359, 0.013], ["N", 0.6653, 0.6654, 0.0129], ["N", 0.8315, 0.999, 0.0147], ["N", 0.6659, 0.1681, 0.0135], ["N", 0.8361, 0.5028, 0.0147], ["N", 0.0029, 0.8363, 0.0145], ["N", 0.9987, 0.3324, 0.0134], ["Ga", 0.1662, 0.667, 0.0559], ["Ga", 0.3331, 0.9997, 0.0562], ["Ga", 0.1668, 0.1663, 0.0559], ["Ga", 0.3331, 0.4999, 0.0554], ["Ga", 0.4992, 0.8331, 0.0563], ["Ga", 0.5003, 0.3339, 0.0556], ["Ga", 0.6662, 0.666, 0.0557], ["Ga", 0.8336, 0.0003, 0.0563], ["Ga", 0.6668, 0.1668, 0.0558], ["Ga", 0.8341, 0.5004, 0.0564], ["Ga", 0.001, 0.8343, 0.0561], ["Ga", 0.9999, 0.3331, 0.0557], ["N", 0.0, 0.5, 0.0699], ["N", 0.1667, 0.8333, 0.0699], ["N", 0.0, 0.0, 0.0699], ["N", 0.1667, 0.3333, 0.0699], ["N", 0.3333, 0.6667, 0.0699], ["N", 0.3333, 0.1667, 0.0699], ["N", 0.5, 0.5, 0.0699], ["N", 0.6667, 0.8333, 0.0699], ["N", 0.5, 0.0, 0.0699], ["N", 0.6667, 0.3333, 0.0699], ["N", 0.8333, 0.6667, 0.0699], ["N", 0.8333, 0.1667, 0.0699], ["Ga", 0.0, 0.5, 0.1121], ["Ga", 0.1667, 0.8333, 0.1121], ["Ga", 0.0, 0.0, 0.1121], ["Ga", 0.1667, 0.3333, 0.1121], ["Ga", 0.3333, 0.6667, 0.1121], ["Ga", 0.3333, 0.1667, 0.1121], ["Ga", 0.5, 0.5, 0.1121], ["Ga", 0.6667, 0.8333, 0.1121], ["Ga", 0.5, 0.0, 0.1121], ["Ga", 0.6667, 0.3333, 0.1121], ["Ga", 0.8333, 0.6667, 0.1121], ["Ga", 0.8333, 0.1667, 0.1121], ["N", 0.1667, 0.6667, 0.126], ["N", 0.3333, 1.0, 0.126], ["N", 0.1667, 0.1667, 0.126], ["N", 0.3333, 0.5, 0.126], ["N", 0.5, 0.8333, 0.126], ["N", 0.5, 0.3333, 0.126], ["N", 0.6667, 0.6667, 0.126], ["N", 0.8333, 1.0, 0.126], ["N", 0.6667, 0.1667, 0.126], ["N", 0.8333, 0.5, 0.126], ["N", 0.0, 0.8333, 0.126], ["N", 1.0, 0.3333, 0.126], ["Ga", 0.1667, 0.6667, 0.1682], ["Ga", 0.3333, 1.0, 0.1682], ["Ga", 0.1667, 0.1667, 0.1682], ["Ga", 0.3333, 0.5, 0.1682], ["Ga", 0.5, 0.8333, 0.1682], ["Ga", 0.5, 0.3333, 0.1682], ["Ga", 0.6667, 0.6667, 0.1682], ["Ga", 0.8333, 1.0, 0.1682], ["Ga", 0.6667, 0.1667, 0.1682], ["Ga", 0.8333, 0.5, 0.1682], ["Ga", 0.0, 0.8333, 0.1682], ["Ga", 1.0, 0.3333, 0.1682], ["N", 0.0, 0.5, 0.182], ["N", 0.1667, 0.8333, 0.182], ["N", 0.0, 0.0, 0.182], ["N", 0.1667, 0.3333, 0.182], ["N", 0.3333, 0.6667, 0.182], ["N", 0.3333, 0.1667, 0.182], ["N", 0.5, 0.5, 0.182], ["N", 0.6667, 0.8333, 0.182], ["N", 0.5, 0.0, 0.182], ["N", 0.6667, 0.3333, 0.182], ["N", 0.8333, 0.6667, 0.182], ["N", 0.8333, 0.1667, 0.182], ["Ga", 0.0, 0.5, 0.2243], ["Ga", 0.1667, 0.8333, 0.2243], ["Ga", 0.0, 0.0, 0.2243], ["Ga", 0.1667, 0.3333, 0.2243], ["Ga", 0.3333, 0.6667, 0.2243], ["Ga", 0.3333, 0.1667, 0.2243], ["Ga", 0.5, 0.5, 0.2243], ["Ga", 0.6667, 0.8333, 0.2243], ["Ga", 0.5, 0.0, 0.2243], ["Ga", 0.6667, 0.3333, 0.2243], ["Ga", 0.8333, 0.6667, 0.2243], ["Ga", 0.8333, 0.1667, 0.2243], ["N", 0.1667, 0.6667, 0.2381], ["N", 0.3333, 1.0, 0.2381], ["N", 0.1667, 0.1667, 0.2381], ["N", 0.3333, 0.5, 0.2381], ["N", 0.5, 0.8333, 0.2381], ["N", 0.5, 0.3333, 0.2381], ["N", 0.6667, 0.6667, 0.2381], ["N", 0.8333, 1.0, 0.2381], ["N", 0.6667, 0.1667, 0.2381], ["N", 0.8333, 0.5, 0.2381], ["N", 0.0, 0.8333, 0.2381], ["N", 1.0, 0.3333, 0.2381], ["H", 0.3333, 1.0, 0.2601], ["H", 0.1667, 0.1667, 0.2601], ["H", 0.3333, 0.5, 0.2601], ["H", 0.5, 0.8333, 0.2601], ["H", 0.6667, 0.6667, 0.2601], ["H", 0.6667, 0.1667, 0.2601], ["H", 0.8333, 0.5, 0.2601], ["H", 0.0, 0.8333, 0.2601], ["H", 1.0, 0.3333, 0.2601], ["N", 0.8167, 0.1422, 0.9585], ["Ti", 0.8099, 0.9768, 0.9418], ["O", 0.5412, 0.5247, 0.6449], ["Ti", 0.4101, 0.1518, 0.8257], ["Zn", 0.6683, 0.1754, 0.9447], ["Ti", 0.1426, 0.649, 0.9378], ["Ti", 0.2938, 0.8713, 0.8458], ["O", 0.5624, 0.0376, 0.7472], ["O", 0.3918, 0.5423, 0.7919], ["O", 0.1269, 0.9751, 0.691], ["Ti", 0.5698, 0.8238, 0.8404], ["O", 0.097, 0.0772, 0.745], ["N", 0.3173, 0.689, 0.959], ["O", 0.8894, 0.2167, 0.8453], ["O", 0.743, 0.0045, 0.9066], ["Ti", 0.9802, 0.5508, 0.7918], ["Ti", 0.0135, 0.3272, 0.6661], ["Zn", 0.3998, 0.9899, 0.7235], ["N", 0.1765, 0.6214, 0.7923], ["O", 0.4282, 0.0452, 0.8573], ["Zn", 0.2036, 0.5665, 0.8323], ["N", 0.9915, 0.5155, 0.8418], ["O", 0.2922, 0.3788, 0.9128], ["Ti", 0.2573, 0.5408, 0.7693], ["O", 0.4133, 0.3032, 0.7548], ["O", 0.3204, 0.1515, 0.6459], ["O", 0.1462, 0.2999, 0.9608], ["O", 0.839, 0.4444, 0.9007], ["O", 0.8589, 0.6614, 0.8678], ["O", 0.6819, 0.8438, 0.7432], ["Ti", 0.4959, 0.8424, 0.6706], ["O", 0.4964, 0.0071, 0.6465], ["N", 0.3714, 0.7498, 0.8475], ["Ti", 0.8209, 0.524, 0.9378], ["Ti", 0.9695, 0.3526, 0.7363], ["O", 0.4831, 0.6756, 0.9138], ["O", 0.8469, 0.8294, 0.9152], ["O", 0.0105, 0.6788, 0.6908], ["O", 0.6744, 0.8601, 0.6447], ["N", 0.6406, 0.6097, 0.7637], ["Zn", 0.162, 0.6529, 0.668], ["Ti", 0.0908, 0.9316, 0.7305], ["Ti", 0.4737, 0.8132, 0.9411], ["O", 0.1298, 0.8026, 0.6436], ["Ti", 0.3179, 0.9996, 0.9378], ["N", 0.9986, 0.2365, 0.9002], ["O", 0.5738, 0.1909, 0.91], ["O", 0.6208, 0.2981, 0.6457], ["Ti", 0.8682, 0.0977, 0.8752], ["Zn", 0.2297, 0.2681, 0.739], ["Ti", 0.1322, 0.1253, 0.6658], ["O", 0.4655, 0.3391, 0.82], ["O", 0.8251, 0.1855, 0.7517], ["O", 0.3846, 0.8506, 0.6962], ["O", 0.9241, 0.3451, 0.6985], ["Zn", 0.5106, 0.439, 0.7853], ["N", 0.1752, 0.0123, 0.9153], ["N", 0.6802, 0.546, 0.7051], ["O", 0.2322, 0.9107, 0.746], ["Zn", 0.1809, 0.8195, 0.7825], ["Zn", 0.3481, 0.6993, 0.8883], ["O", 0.3999, 0.8826, 0.9117], ["O", 0.536, 0.1654, 0.7961], ["Ti", 0.7006, 0.0145, 0.7323], ["O", 0.8274, 0.684, 0.6463], ["O", 0.8633, 0.1714, 0.6456], ["O", 0.3956, 0.6537, 0.7426], ["Zn", 0.5578, 0.0366, 0.8861], ["O", 0.2576, 0.145, 0.8465], ["Ti", 0.8107, 0.788, 0.8767], ["Zn", 0.8607, 0.5433, 0.7161], ["Ti", 0.6374, 0.3605, 0.8903], ["Ti", 0.4783, 0.1548, 0.662], ["O", 0.6572, 0.9941, 0.8568], ["O", 0.0008, 0.1468, 0.6878], ["O", 0.6409, 0.7302, 0.8604], ["O", 0.4835, 0.4939, 0.9584], ["O", 0.6461, 0.8446, 0.9611], ["O", 0.2338, 0.4306, 0.8547], ["Ti", 0.013, 0.8634, 0.9369], ["Ti", 0.7462, 0.7148, 0.7314], ["O", 0.9364, 0.9736, 0.8653], ["Zn", 0.9872, 0.2866, 0.9409], ["N", 0.9728, 0.9819, 0.9596], ["O", 0.8193, 0.3535, 0.7969], ["O", 0.4659, 0.1761, 0.7014], ["O", 0.7149, 0.3633, 0.961], ["Ti", 0.8325, 0.3385, 0.8366], ["O", 0.137, 0.7998, 0.8674], ["N", 0.1765, 0.8482, 0.9577], ["O", 0.4932, 0.3974, 0.8841], ["O", 0.3488, 0.7168, 0.6452], ["O", 0.8143, 0.8249, 0.6902], ["N", 0.9972, 0.9855, 0.6452], ["O", 0.6057, 0.8284, 0.8024], ["O", 0.6623, 0.3352, 0.744], ["Ti", 0.5504, 0.7059, 0.7717], ["O", 0.9235, 0.771, 0.7398], ["O", 0.1548, 0.2953, 0.6456], ["O", 0.1938, 0.504, 0.6864], ["N", 0.3668, 0.3849, 0.7051], ["O", 0.5159, 0.6847, 0.6872], ["O", 0.2822, 0.9525, 0.8123], ["O", 0.0057, 0.5013, 0.9586], ["Ti", 0.6599, 0.6412, 0.6711], ["O", 0.9549, 0.5022, 0.7491], ["Ti", 0.5087, 0.3532, 0.7208], ["Ti", 0.4844, 0.5081, 0.9203], ["Ti", 0.1631, 0.4012, 0.8917], ["Zn", 0.2026, 0.1893, 0.9376], ["O", 0.0023, 0.6838, 0.919], ["Ti", 0.3505, 0.5418, 0.7055], ["Zn", 0.3587, 0.3544, 0.8519], ["O", 0.8666, 0.6753, 0.9622], ["O", 0.0223, 0.4727, 0.6441], ["Zn", 0.1393, 0.0194, 0.8747], ["O", 0.3451, 0.1516, 0.9606], ["O", 0.6717, 0.3145, 0.8543], ["O", 0.4938, 0.9962, 0.96], ["Ti", 0.8221, 0.9907, 0.6704], ["Ti", 0.9992, 0.8059, 0.6672], ["N", 0.6853, 0.9966, 0.6931], ["Ti", 0.6686, 0.2215, 0.7691], ["Ti", 0.9915, 0.61, 0.8772], ["O", 0.9804, 0.7049, 0.7933], ["N", 0.1443, 0.3825, 0.7474], ["O", 0.6709, 0.5168, 0.9193], ["N", 0.1547, 0.5694, 0.9018]]}, "definitions": "The barrier for holes is the channel's valence edge less the insulator's, and that for electrons is the insulator's conduction edge less the channel's. By our own rule, the glass's valence edge passes over one filled level for every 20 anions, which in oxides usually puts it 0.2 to 0.7 eV under the highest, and with nitrogen can put it further. Its conduction edge passes over up to as many empty levels that are spread over fewer than ten atoms.", "run_times": ["r²SCAN and HSE06 on the channel's crystal (4 atoms): 11 s on 16 vCPUs (Intel Xeon).", "melt, quench and vibrations of the glass with PET-MAD, 6 runs (112 atoms): 2,513 to 3,206 s each on 4 vCPUs (AMD EPYC).", "r²SCAN relaxation of the glass in the DFT code, 6 runs (112 atoms): 380 to 791 s each on 16 vCPUs (Intel Xeon).", "levels of the glass in the DFT code, once with HSE06 and twice with dielectric-dependent PBE0, 6 runs (112 atoms): 504 to 1,305 s each on 16 vCPUs (Intel Xeon).", "melt and quench of the insulator on the channel with PET-MAD, 10 runs (296 atoms): 675 to 3,005 s each on 16 vCPUs (AMD EPYC, Intel Xeon).", "r²SCAN relaxation of the stack in the DFT code, 10 runs (386 atoms): 637 to 1,239 s each on 16 vCPUs (Intel Xeon)."]}